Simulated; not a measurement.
{"formula": "TlInTe2", "space_group": "I4/mcm", "property": "relaxed structure and ground state", "method": {"name": "PBEsol", "program": "dft", "in_general": "The crystal is relaxed with density functional theory in a plane-wave PAW code, using PBEsol, a GGA functional, with spin. DFT starts from a learned potential's guess (PET-MAD or PET-OMat) where that lies near the starting structure, and from the starting structure too where the guess goes far. A few collinear magnetic orders are tried wherever a moment survives, and the relaxation keeps the starting symmetry unless such an order lowers it. All this is at 0 K, for perfectly ordered crystals, without zero-point energy, spin–orbit coupling, a Hubbard U or long-range dispersion forces.", "caveats": ["Spin–orbit coupling, which is left out, may narrow or close this gap. In our tests on 202 insulators with thallium, pooled over methods from PBE and r²SCAN to hybrids and G₀W₀, it took 0.15 eV off the gap in the median, and up to 1.0."]}, "values": {"volume_Å3_per_atom": 31.48, "density_g_per_cm3": 7.57, "formation_energy_eV_per_atom": -0.326, "band_gap_eV": 0.16, "least_direct_gap_eV": 0.39, "magnetic_order": "none"}, "structure": {"cell": {"a": 8.404, "c": 7.132}, "sites": [["Tl", "4a", 0, 0, 0.25], ["In", "4b", 0, 0.5, 0.25], ["Te", "8h", 0.1846, 0.6846, 0]], "relaxed_in": "PBEsol", "starting_structure": "a measured one from the Crystallography Open Database", "before_relaxation": {"space_group": "I4/mcm", "cell": {"a": 8.478, "c": 7.185}, "sites": [["Tl", "4a", 0, 0, 0.25], ["In", "4b", 0, 0.5, 0.25], ["Te", "8h", 0.18, 0.68, 0]]}}, "measured": ["Measured at an unlisted temperature: a = 8.478 Å and c = 7.185 Å (Banys et al., Materials Letters 9, 269, 1990; COD 1537729). The relaxed volume is 2.5% smaller. In the measured cell, the relaxed fractional coordinates put every atom within 0.06 Å of its measured place."], "notes_on_the_results": {"notes": ["Relaxed TlInTe₂: space group I4/mcm, 8 atoms in the primitive cell, 31.48 Å³ per atom, 7.57 g/cm³", "Neighbours: Tl has 8 Te at 3.55 Å and 2 Tl at 3.57 Å. In has 4 Te at 2.83 Å [InTe₄ tetrahedron, angles 102 to 113°]. Te has 2 In at 2.83 Å (78° apart) and 4 Tl at 3.55 Å. The shortest In–In distance is 3.57 Å.", "Formation energy: −0.326 eV per atom, from hcp Tl (space group P6_3/mmc), tetragonal In (space group I4/mmm) and trigonal Te (space group P3_121).", "Magnetism: no moments survive from a start with parallel spins.", "Band gap (PBEsol): 0.16 eV, indirect, from the zone-boundary point k = (1, 0, 0) to a point near k = (0.5, 0.5, 0.26). The least direct gap is 0.39 eV, at a point near k = (1, 0, 0.12). Spin–orbit coupling, which is left out, may narrow or close this gap. In our tests on 202 insulators with thallium, pooled over methods from PBE and r²SCAN to hybrids and G₀W₀, it took 0.15 eV off the gap in the median, and up to 1.0. Here k is in the reciprocal axes of the conventional cell."]}, "run_times": {"this_calculation": ["PBEsol single point (8 atoms, 32 k-points, spin-polarised): 10 s on 4 vCPUs (Intel Xeon).", "PBEsol relaxation, 2 runs (8 atoms): 30 s (4×4×4 k-mesh, 7 steps) and 34 s (192 k-points, 4 steps) on 4 vCPUs (Intel Xeon).", "PBEsol single point with band energies, 5 runs (8 atoms, 5×5×5 k-mesh): from 4 s (bands at 10 k-points) to 21 s (bands at 60 k-points) on 4 vCPUs, summing to 62 s.", "Together these used 9.1 vCPU-minutes."]}}